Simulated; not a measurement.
{"series": "The residual resistivity of W2N (fcc metal with ordered N in half of its octahedral holes) with O on sites of N", "what_changes": "their number", "about": "These values are gathered from the members' own records, and the series may have further members that aren't given here. A pair of members is compared in the methods that have both. The methods disagree on it if two put it in opposite orders, each by more than any stated margin, and it's otherwise too close to tell if one is within that margin. Signs are counted likewise. A percentage is null where the mean size is within the margin. Agreement between methods doesn't show that they're right.", "quantities": [{"quantity": "the residual resistivity, in µΩ·cm", "methods_and_checks": ["The Kubo–Greenwood formula on plane-wave DFT in VASP, with our own extrapolation from an added scattering rate η to none, in three random supercells of about 200 sites, with their atoms at rest after relaxations by a learned potential and then PBEsol. The cells' scatter leaves a value unsure by several per cent or more, in all the methods alike, so close members' order is unsure. We didn't calculate whether a crystal would hold so much disorder. We compared about 680 of our results with about 3 defects for each 100 sites, in PBEsol, with the dilute limit by another method and program, which they needn't match exactly. In hosts with ample carriers, about 530 defects with no spin gave a median of 0.99 times that limit, with four fifths between 0.78 and 1.22 times, and all between 0.3 and 2.5. Another 70 weak scatterers, whose limit is under 5 µΩ·cm, gave 0.8 to 2.3 times, and 34 that were run with spin 0.2 to 1.9. In semimetals and other hosts with few carriers, 46 gave 0.1 to 3.3 times. That leaves out the cases that we call unresolved and ten whose guests lay in another place, and no larger amount was compared. The functionals share these errors, so their spread is no bound on them. This method narrowly passed its lab check on crystals. r²SCAN (or PBEsol, for three with moments) was off by a factor of 1.32 on average, where our limit for passing is 1.35, against the measured residual resistivities of 21 crystals with 2 to 26% of vacancies or solutes. It gave 0.6 to 1.3 times the measured value, but 3.5 times for one nitride whose perfect crystal is unstable. It put in the right order all ten pairs that differ only in amount, and whose measured values differ by over 20%. None had interstitials or exchanged atoms, and none was of NiAl, TiN, Ru, Mo, Rh or Ir."], "members": [{"member": "3.1 for each 100 of all its sites, which is 9% of its N sites", "note": "The perfect crystal should give zero, but gives 2.8 µΩ·cm in PBEsol and 2.8 µΩ·cm in LDA, as the fit can take low transitions between a crystal's own bands for scattering. This value may be too high by about as much. In our other runs this crystal has imaginary harmonic phonons in PBEsol, though those hadn't converged with their meshes, and the perfect supercell's atoms moved little here. ", "r²SCAN": 29.3, "PBEsol": 27.9, "LDA": 27.8}, {"member": "6.2 for each 100 of all its sites, which is 19% of its N sites", "note": "In our other runs this crystal has imaginary harmonic phonons in PBEsol, though those hadn't converged with their meshes, and the perfect supercell's atoms moved little here. ", "r²SCAN": 36.8, "PBEsol": 34.9, "LDA": 34.6}, {"member": "12.0 for each 100 of all its sites, which is 36% of its N sites", "note": "In our other runs this crystal has imaginary harmonic phonons in PBEsol, though those hadn't converged with their meshes, and the perfect supercell's atoms moved little here. ", "r²SCAN": 42.3, "PBEsol": 41.2, "LDA": 41.0}], "agreement": {"margin": 2.0, "all methods": {"on_each_member's_sign": {"agree": 3, "disagree": 0}, "on_each_pair's_order": {"agree": 3, "disagree": 0}}, "PBEsol against r²SCAN": {"on_each_member's_sign": {"agree": 3, "disagree": 0}, "on_each_pair's_order": {"agree": 3, "disagree": 0}, "mean_difference": -1.47, "mean_absolute_difference_as_percent_of_the_mean_size": 4.1, "mean_absolute_difference_in_changes_between_members_as_percent_of_their_mean_size": 6.2}, "LDA against r²SCAN": {"on_each_member's_sign": {"agree": 3, "disagree": 0}, "on_each_pair's_order": {"agree": 3, "disagree": 0}, "mean_difference": -1.67, "mean_absolute_difference_as_percent_of_the_mean_size": 4.6, "mean_absolute_difference_in_changes_between_members_as_percent_of_their_mean_size": 6.9}}}]}